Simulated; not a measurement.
{"formula": "Bi10Se3", "space_group": "R-3m", "property": "plasma frequency and Fermi velocity", "method": {"name": "r²SCAN+rVV10", "program": "The DFT code and BoltzTraP2 26.3.1", "known_error": "In our tests on 28 metals, its plasma frequencies missed the measured ones by 13% in the median and were mostly too high, most of all in the magnets Fe and FeSn, at 1.7 and 2.6 times the measured."}, "notes": ["The sums over the Fermi surface are at 300 K, without spin–orbit coupling. The plasma frequency is Drude's, unscreened. All electrons are taken to have one mean free path λ, which isn't calculated. Correlations that make electrons heavier are left out."], "caution": "Some of these results are doubtful; see the notes after them.", "structure": {"cell": {"a": 4.392, "c": 76.649}, "sites": [["Bi", "6c", 0, 0, 0.0728], ["Bi", "6c", 0, 0, 0.1499], ["Bi", "6c", 0, 0, 0.2387], ["Bi", "6c", 0, 0, 0.3103], ["Bi", "6c", 0, 0, 0.4615], ["Se", "3a", 0, 0, 0], ["Se", "6c", 0, 0, 0.3752]], "relaxed_in": "r²SCAN+rVV10", "starting_structure": "a calculated one, made by putting other elements into a structure from the Materials Project or the Crystallography Open Database and relaxing it with the learned potential PET-OMat"}, "values": {"plasma_frequency_eV": 1.2, "rms_fermi_velocity_1e5_m_per_s": 5.21, "resistivity_times_mean_free_path_1e-16_ohm_m2": 194, "lowest_plasma_frequency_eV": 1.02, "highest_plasma_frequency_eV": 1.28, "resistivity_times_mean_free_path_along_best_axis_1e-16_ohm_m2": 176, "resistivity_times_mean_free_path_along_worst_axis_1e-16_ohm_m2": 243}, "ground_state": {"method": "r²SCAN+rVV10", "program": "dft", "energy_above_hull_meV_per_atom": 8, "magnetic_order": "none"}, "notes_on_the_results": {"notes": ["The plasma frequency is 1.28 eV in the ab plane and 1.02 along c, with a root mean square of 1.20.", "The resistivity times λ is 176 × 10⁻¹⁶ Ω m² in the ab plane and 243 along c, with a harmonic mean of 194.", "These figures aren't quite converged: between the two densest k-meshes that were used, the lowest, the middle and the highest plasma frequency differ by 0.04, 0.08 and 0.08 eV, and their root mean square by 5%.", "A check of the slopes at some points suggests that the interpolation makes the plasma frequency about 5% too low.", "In this method it has few carriers, whose number rests on a slight overlap of the bands, so these figures are only rough.", "The remaining notes are on the crystal's structure and ground state.", "The ground state's bands, in r²SCAN+rVV10, touch or overlap only slightly, and that functional can close a real gap.", "Spin–orbit coupling takes the ground state's density of states at the Fermi level from 0.07 to 0.11 per eV per atom."]}, "run_times": {"this_property": ["r²SCAN+rVV10 single point with band energies, 19 runs (13 atoms, 169 k-points): from 10 s (bands at 30 k-points) to 2.6 min (bands at 1,549 k-points) on 16 vCPUs (AMD EPYC), summing to 24 min.", "BoltzTraP2, band interpolation and Boltzmann transport, 6 runs (13 atoms, 6 bands): from 2 s (132 irreducible k-points) to 62 s (3,136 irreducible k-points) on 4 vCPUs (AMD EPYC), summing to 81 s.", "BoltzTraP2, band interpolation and Boltzmann transport (13 atoms, 6 bands, 9,292 irreducible k-points): 8.0 min on 32 vCPUs (AMD EPYC).", "Together these used 11 vCPU-hours."]}}